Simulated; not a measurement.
{"formula": "Ba2P2O7", "space_group": "Pnma", "property": "phonon spectrum", "method": {"name": "harmonic phonons by finite displacements in r²SCAN", "program": "The DFT code for the forces and phonopy 4.13 for the interpolation, with our own scripts for the force constants and sums", "known_error": "In our tests of r²SCAN on insulators without moments, the highest optical frequency at Γ, without any longitudinal shift, was typically 1.3% from the measured one (91 crystals) and the entropy at 298 K 1.2% (62), with nine in ten within about 6 and 4%, but one soft polar mode was 30% too low."}, "notes": ["The force constants are from frozen waves at 8 distinct wavevectors, on a superlattice that is at least 11 Å across.", "The LO–TO splitting is from Born charges and ε∞ found by perturbation theory with r²SCAN.", "The optical frequencies at Γ are without the shift of the longitudinal modes.", "The sums over the modes are given whether or not the crystal survives to each temperature, and leave out anharmonicity and thermal expansion.", "An instability between the calculated wavevectors could be missed, as could a weak one to a uniform strain.", "The Debye temperature is that of a Debye spectrum with the same mean frequency, and can lie far from the usual one, which rests on the sound waves.", "The dispersion's lines are in the reciprocal axes of the conventional cell, and run from Γ up to the wave that doubles the primitive cell. A point with * is interpolated, which is least sure for the lowest branches, and can make a real mode imaginary. At ζ = 0 the longitudinal modes have their shift for that direction. Only the lowest and the highest modes are listed, and … stands for the rest.", "Wavevectors q are in the reciprocal axes of the conventional cell.", "The remaining notes are on the crystal's structure and ground state.", "The gap in r²SCAN is typically 20 to 30% too narrow, by our tests."], "caution": "The crystal's structure or ground state is in some doubt; see the notes after the results.", "structure": {"cell": {"a": 9.314, "b": 5.622, "c": 13.87}, "sites": [["Ba", "4c", 0.1389, 0.25, 0.0826], ["Ba", "4c", 0.1582, 0.25, 0.7545], ["P", "4c", 0.0472, 0.25, 0.3147], ["P", "4c", 0.2814, 0.25, 0.4569], ["O", "4c", 0.1173, 0.25, 0.4213], ["O", "4c", 0.2736, 0.25, 0.5666], ["O", "4c", 0.3865, 0.25, 0.1687], ["O", "8d", 0.0963, 0.0258, 0.2623], ["O", "8d", 0.1443, 0.5266, 0.919]], "relaxed_in": "r²SCAN", "starting_structure": "a measured one from the Crystallography Open Database"}, "values": {"has_imaginary_modes": false, "highest_frequency_cm-1": 1173, "optical_frequencies_at_gamma_cm-1": [49, 53, 63, 64, 70, 71, 77, 80, 81, 83, 85, 85, 89, 92, 97, 98, 99, 102, 108, 109, 110, 111, 111, 114, 119, 120, 130, 131, 132, 136, 141, 141, 141, 145, 150, 152, 154, 155, 155, 156, 161, 161, 164, 165, 169, 178, 179, 180, 182, 183, 186, 192, 193, 204, 208, 219, 223, 312, 312, 312, 313, 315, 317, 319, 321, 327, 327, 335, 339, 424, 425, 428, 429, 466, 470, 471, 481, 518, 519, 519, 521, 522, 525, 525, 525, 538, 540, 541, 551, 552, 554, 556, 570, 590, 594, 602, 602, 728, 729, 740, 741, 935, 940, 953, 953, 987, 988, 988, 989, 1031, 1032, 1042, 1043, 1066, 1070, 1071, 1076, 1084, 1084, 1084, 1085, 1093, 1101, 1101, 1116, 1118, 1148, 1153, 1159], "highest_longitudinal_frequency_at_gamma_cm-1": 1173, "frequencies_at_zone_boundary_cm-1": {"q = (0, 0, 1/2)": [29, 29, 31, 31, 53, 53, 74, 74, 76, 76, 78, 78, 84, 84, 86, 86, 88, 88, 100, 100, 105, 105, 108, 108, 110, 110, 121, 121, 127, 127, 127, 127, 137, 137, 142, 142, 147, 147, 153, 153, 158, 158, 159, 159, 166, 166, 172, 172, 178, 178, 185, 185, 190, 190, 192, 192, 213, 213, 228, 228, 312, 312, 312, 312, 316, 316, 321, 321, 328, 328, 336, 336, 425, 425, 428, 428, 470, 470, 476, 476, 519, 519, 522, 522, 523, 523, 526, 526, 540, 540, 551, 551, 555, 555, 566, 566, 592, 592, 603, 603, 730, 730, 740, 740, 941, 941, 963, 963, 987, 987, 992, 992, 1032, 1032, 1043, 1043, 1068, 1068, 1075, 1075, 1083, 1083, 1085, 1085, 1097, 1097, 1117, 1117, 1146, 1146, 1160, 1160], "q = (1/2, 0, 1/2)": [42, 42, 49, 49, 58, 58, 67, 67, 84, 84, 86, 86, 86, 86, 86, 86, 91, 91, 92, 92, 105, 105, 106, 106, 110, 110, 113, 113, 131, 131, 132, 132, 137, 137, 141, 141, 148, 148, 150, 150, 159, 159, 160, 160, 160, 160, 169, 169, 183, 183, 184, 184, 185, 185, 189, 189, 217, 217, 221, 221, 312, 312, 316, 316, 318, 318, 320, 320, 330, 330, 338, 338, 426, 426, 427, 427, 469, 469, 477, 477, 518, 518, 522, 522, 523, 523, 525, 525, 540, 540, 552, 552, 555, 555, 560, 560, 597, 597, 601, 601, 731, 731, 741, 741, 935, 935, 968, 968, 987, 987, 994, 994, 1034, 1034, 1043, 1043, 1068, 1068, 1074, 1074, 1084, 1084, 1084, 1084, 1100, 1100, 1100, 1100, 1158, 1158, 1163, 1163], "q = (1/2, 0, 0)": [42, 42, 44, 44, 60, 60, 68, 68, 75, 75, 78, 78, 84, 84, 91, 91, 93, 93, 102, 102, 105, 105, 106, 106, 111, 111, 120, 120, 131, 131, 132, 132, 137, 137, 143, 143, 146, 146, 150, 150, 155, 155, 159, 159, 161, 161, 169, 169, 182, 182, 183, 183, 187, 187, 189, 189, 212, 212, 225, 225, 312, 312, 316, 316, 316, 316, 323, 323, 328, 328, 338, 338, 426, 426, 427, 427, 467, 467, 478, 478, 518, 518, 521, 521, 523, 523, 527, 527, 537, 537, 552, 552, 555, 555, 562, 562, 598, 598, 600, 600, 730, 730, 741, 741, 934, 934, 970, 970, 987, 987, 994, 994, 1033, 1033, 1043, 1043, 1068, 1068, 1074, 1074, 1084, 1084, 1085, 1085, 1097, 1097, 1102, 1102, 1156, 1156, 1165, 1165], "q = (0, 1/2, 0)": [64, 64, 67, 67, 72, 72, 75, 75, 80, 80, 81, 81, 82, 82, 89, 89, 91, 91, 94, 94, 103, 103, 115, 115, 124, 124, 127, 127, 127, 127, 133, 133, 142, 142, 147, 147, 152, 152, 158, 158, 172, 172, 175, 175, 182, 182, 184, 184, 184, 184, 191, 191, 191, 191, 199, 199, 200, 200, 207, 207, 309, 309, 317, 317, 319, 319, 322, 322, 325, 325, 328, 328, 428, 428, 443, 443, 462, 462, 471, 471, 516, 516, 519, 519, 528, 528, 531, 531, 532, 532, 546, 546, 566, 566, 567, 567, 590, 590, 596, 596, 730, 730, 733, 733, 931, 931, 933, 933, 986, 986, 987, 987, 1032, 1032, 1033, 1033, 1085, 1085, 1089, 1089, 1096, 1096, 1100, 1100, 1107, 1107, 1110, 1110, 1139, 1139, 1157, 1157], "q = (0, 1/2, 1/2)": [64, 64, 67, 67, 72, 72, 72, 72, 79, 79, 79, 79, 84, 84, 86, 86, 91, 91, 101, 101, 102, 102, 113, 113, 122, 122, 123, 123, 133, 133, 137, 137, 143, 143, 145, 145, 153, 153, 155, 155, 173, 173, 177, 177, 180, 180, 182, 182, 184, 184, 187, 187, 195, 195, 199, 199, 202, 202, 205, 205, 309, 309, 315, 315, 320, 320, 324, 324, 325, 325, 328, 328, 428, 428, 443, 443, 462, 462, 471, 471, 516, 516, 520, 520, 528, 528, 531, 531, 532, 532, 546, 546, 566, 566, 567, 567, 590, 590, 596, 596, 730, 730, 733, 733, 931, 931, 933, 933, 986, 986, 987, 987, 1032, 1032, 1033, 1033, 1084, 1084, 1089, 1089, 1094, 1094, 1100, 1100, 1108, 1108, 1113, 1113, 1135, 1135, 1159, 1159], "q = (1/2, 1/2, 1/2)": [66, 66, 66, 66, 74, 74, 74, 74, 79, 79, 79, 79, 89, 89, 89, 89, 99, 99, 99, 99, 109, 109, 109, 109, 121, 121, 121, 121, 133, 133, 133, 133, 144, 144, 144, 144, 152, 152, 152, 152, 176, 176, 176, 176, 178, 178, 178, 178, 193, 193, 193, 193, 196, 196, 196, 196, 199, 199, 199, 199, 314, 314, 314, 314, 322, 322, 322, 322, 326, 326, 326, 326, 435, 435, 435, 435, 465, 465, 465, 465, 517, 517, 517, 517, 529, 529, 529, 529, 542, 542, 542, 542, 565, 565, 565, 565, 593, 593, 593, 593, 732, 732, 732, 732, 934, 934, 934, 934, 986, 986, 986, 986, 1033, 1033, 1033, 1033, 1086, 1086, 1086, 1086, 1094, 1094, 1094, 1094, 1124, 1124, 1124, 1124, 1138, 1138, 1138, 1138], "q = (1/2, 1/2, 0)": [68, 68, 68, 68, 73, 73, 73, 73, 78, 78, 78, 78, 89, 89, 89, 89, 98, 98, 98, 98, 109, 109, 109, 109, 121, 121, 121, 121, 133, 133, 133, 133, 146, 146, 146, 146, 150, 150, 150, 150, 174, 174, 174, 174, 180, 180, 180, 180, 193, 193, 193, 193, 196, 196, 196, 196, 199, 199, 199, 199, 314, 314, 314, 314, 322, 322, 322, 322, 325, 325, 325, 325, 435, 435, 435, 435, 465, 465, 465, 465, 518, 518, 518, 518, 529, 529, 529, 529, 542, 542, 542, 542, 565, 565, 565, 565, 593, 593, 593, 593, 732, 732, 732, 732, 934, 934, 934, 934, 986, 986, 986, 986, 1033, 1033, 1033, 1033, 1086, 1086, 1086, 1086, 1093, 1093, 1093, 1093, 1126, 1126, 1126, 1126, 1136, 1136, 1136, 1136]}, "dispersion_cm-1": {"(ζ, 0, 0)": {"ζ = 0": [0, 0, 0, 49, 53, 63, 64, 70, 71, 77, 80, 81, 83, 85, 85, 89, 92, "…", 1118, 1142, 1153, 1159, 1173], "ζ = 1/4*": [22, 24, 44, 55, 56, 61, 62, 65, 66, 75, 76, 81, 84, 84, 88, "…", 1110, 1149, 1157, 1159, 1171], "ζ = 1/2": [42, 42, 44, 44, 59, 59, 68, 68, 75, 75, 78, 78, 84, 84, 91, 91, 93, 93, 102, 102, 105, 105, 106, 106, 111, 111, 119, 119, 131, 131, "…", 1085, 1085, 1097, 1097, 1102, 1102, 1156, 1156, 1165, 1165]}, "(0, ζ, 0)": {"ζ = 0": [0, 0, 0, 49, 53, 63, 64, 70, 71, 77, 80, 81, 83, 85, 85, 90, 92, "…", 1118, 1148, 1153, 1158, 1159], "ζ = 1/4*": [39, 39, 56, 58, 66, 70, 70, 72, 78, 81, 81, 81, 85, 87, 89, 92, "…", 1114, 1146, 1147, 1148, 1160], "ζ = 1/2": [64, 64, 67, 67, 72, 72, 75, 75, 80, 80, 81, 81, 82, 82, 89, 89, 91, 91, 94, 94, 103, 103, 115, 115, 124, 124, 127, 127, 127, 127, "…", 1100, 1100, 1107, 1107, 1110, 1110, 1139, 1139, 1157, 1157]}, "(0, 0, ζ)": {"ζ = 0": [0, 0, 0, 49, 53, 63, 64, 70, 71, 77, 80, 81, 83, 85, 85, 89, 92, "…", 1118, 1143, 1148, 1159, 1162], "ζ = 1/4*": [14, 16, 27, 42, 44, 69, 70, 72, 72, 76, 77, 82, 82, 83, 85, "…", 1117, 1144, 1147, 1159, 1161], "ζ = 1/2": [29, 29, 31, 31, 53, 53, 74, 74, 76, 76, 78, 78, 84, 84, 86, 86, 88, 88, 100, 100, 105, 105, 109, 109, 110, 110, 121, 121, 127, 127, "…", 1085, 1085, 1097, 1097, 1117, 1117, 1146, 1146, 1160, 1160]}}, "density_of_states": {"bin_width_cm-1": 100, "percent_of_modes": [15, 28, 3, 9, 6, 15, 0, 3, 0, 6, 9, 6]}, "mean_frequency_cm-1": 445, "mean_frequency_by_element_cm-1": {"Ba": 102, "P": 638, "O": 489}, "debye_temperature_of_the_mean_frequency_K": 855, "widest_gap_cm-1": 189, "branch_groups": [{"branches": 60, "range_cm-1": [0, 243], "kinetic_energy_percent": {"O": 49, "Ba": 40, "P": 11}}, {"branches": 12, "range_cm-1": [309, 339], "kinetic_energy_percent": {"O": 88, "P": 11}}, {"branches": 4, "range_cm-1": [424, 443], "kinetic_energy_percent": {"O": 99}}, {"branches": 4, "range_cm-1": [462, 486], "kinetic_energy_percent": {"O": 95}}, {"branches": 16, "range_cm-1": [514, 570], "kinetic_energy_percent": {"O": 74, "P": 26}}, {"branches": 4, "range_cm-1": [590, 604], "kinetic_energy_percent": {"O": 80, "P": 20}}, {"branches": 4, "range_cm-1": [728, 741], "kinetic_energy_percent": {"O": 51, "P": 49}}, {"branches": 4, "range_cm-1": [930, 976], "kinetic_energy_percent": {"O": 77, "P": 23}}, {"branches": 4, "range_cm-1": [986, 1002], "kinetic_energy_percent": {"O": 98}}, {"branches": 4, "range_cm-1": [1031, 1043], "kinetic_energy_percent": {"O": 76, "P": 24}}, {"branches": 16, "range_cm-1": [1066, 1173], "kinetic_energy_percent": {"O": 56, "P": 44}}], "zero_point_energy_meV_per_atom": 82.8, "vibrational_free_energy_meV_per_atom": {"50 K": 83, "100 K": 80, "200 K": 69, "298 K": 50, "600 K": -39, "1000 K": -209}, "vibrational_entropy_J_per_K_mol_atoms": {"50 K": 2.2, "100 K": 6.9, "200 K": 14.9, "298 K": 21.1, "600 K": 34.8, "1000 K": 46.5}, "isochoric_heat_capacity_J_per_K_mol_atoms": {"50 K": 4.4, "100 K": 9.1, "200 K": 14.1, "298 K": 17.2, "600 K": 21.8, "1000 K": 23.6}, "isochoric_specific_heat_at_298_K_J_per_g_K": 0.421, "mean_on_site_force_constant_N_per_m": {"Ba": 102, "P": 1020, "O": 335}, "rms_displacement_along_one_axis_at_298_K_Å": {"Ba": 0.091, "P": 0.085, "O": 0.112}, "rms_displacement_along_one_axis_at_0_K_Å": {"Ba": 0.037, "P": 0.043, "O": 0.063}, "rms_displacement_by_axis_at_298_K_Å": {"Ba": {"a": 0.091, "b": 0.09, "c": 0.092}, "P": {"a": 0.084, "b": 0.086, "c": 0.085}, "O": {"a": 0.111, "b": 0.116, "c": 0.109}}}, "ground_state": {"method": "r²SCAN", "program": "dft", "energy_above_hull_meV_per_atom": 0, "magnetic_order": "none"}, "notes_on_the_results": {"notes": ["The zone's boundary is listed only where a wave doubles the cell. The softest mode there has 64% of its kinetic energy on Ba, 23% on O and 13% on P, and moves the atoms mostly along a.", "The remaining notes are on the crystal's structure and ground state.", "Learned potentials relaxed some other structures of this formula and put them higher, and DFT didn't calculate them, so one may still be lower."]}, "run_times": {"this_property": ["r²SCAN single point, 169 runs: from 24 s (44 atoms, 32 k-points) to 2.7 min (88 atoms, 16 k-points) on 16 vCPUs, summing to 2.5 h.", "r²SCAN DFPT permittivity and Born charges with their ground state (44 atoms, 16 k-points, further k-points of its own for the field's response): 57 s on 16 vCPUs (AMD EPYC).", "phonopy, phonon spectrum and thermal properties from given force constants (44 atoms): 8 s on 4 vCPUs (AMD EPYC).", "phonopy, phonon density of states from given force constants (44 atoms): 3 s on 4 vCPUs (AMD EPYC).", "phonopy, phonon dispersion from given force constants (44 atoms): 3 s on 4 vCPUs (AMD EPYC).", "Together these used 41 vCPU-hours."]}}